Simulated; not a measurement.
{"formula": "C12H14Cu3I3N4S", "space_group": "P-1", "property": "band gap under pressure", "method": {"name": "r²SCAN+rVV10, from cells of slightly less and more volume with the shape and atoms relaxed, at 0 K", "program": "dft", "known_error": "In our tests of r²SCAN on nine mostly stiff crystals without moments, the gap's dE/d ln V was on average 1.0 eV from the measured one and its dE/dP 7 meV per GPa, though a soft crystal's error per GPa can be many times that."}, "notes": ["Its molecules, chains or layers are only weakly bound to one another, so the modulus, and any slope per GPa, is rough.", "The slopes leave out spin–orbit coupling, which can change them.", "The remaining notes are on the crystal's structure and ground state.", "r²SCAN binds monovalent Cu in halides too weakly against divalent Cu and the metal, by 0.3 to 0.5 eV for each Cu atom in our tests against measurement. So it makes the real CuCl, CuBr and CuI unstable, and halides with less Cu too stable.", "r²SCAN+rVV10 puts Cu's and Ag's filled d levels too high, so such a compound's gap is typically 0.6 to 1.1 eV too narrow, and can close."], "caution": "Some of these results are doubtful; see the notes after them.", "structure": {"cell": {"a": 8.297, "b": 9.192, "c": 13.57, "alpha": 87.38, "beta": 85.93, "gamma": 66.15}, "sites": [["Cu", "2i", 0.0124, 0.3867, 0.2347], ["Cu", "2i", 0.135, 0.4016, 0.0458], ["Cu", "2i", 0.3176, 0.1577, 0.2714], ["C", "2i", 0.1726, 0.2987, 0.6705], ["C", "2i", 0.2233, 0.9247, 0.1308], ["C", "2i", 0.2502, 0.1349, 0.9075], ["C", "2i", 0.2932, 0.0323, 0.5903], ["C", "2i", 0.3066, 0.921, 0.7849], ["C", "2i", 0.3083, 0.1811, 0.6168], ["C", "2i", 0.3388, 0.4455, 0.6684], ["C", "2i", 0.3615, 0.6521, 0.4234], ["C", "2i", 0.3658, 0.0254, 0.841], ["C", "2i", 0.4096, 0.9058, 0.1171], ["C", "2i", 0.4721, 0.2032, 0.9488], ["C", "2i", 0.4734, 0.3299, 0.6125], ["N", "2i", 0.1882, 0.4304, 0.6967], ["N", "2i", 0.3031, 0.2233, 0.9621], ["N", "2i", 0.4571, 0.1976, 0.5878], ["N", "2i", 0.4636, 0.9964, 0.1706], ["H", "2i", 0.049, 0.2885, 0.6923], ["H", "2i", 0.1126, 0.1527, 0.9176], ["H", "2i", 0.1338, 0.0496, 0.121], ["H", "2i", 0.157, 0.0432, 0.5977], ["H", "2i", 0.1642, 0.9738, 0.7766], ["H", "2i", 0.1958, 0.8512, 0.0793], ["H", "2i", 0.1968, 0.8903, 0.2065], ["H", "2i", 0.2478, 0.7436, 0.3892], ["H", "2i", 0.3363, 0.8092, 0.8266], ["H", "2i", 0.3466, 0.9969, 0.5152], ["H", "2i", 0.3389, 0.6715, 0.503], ["H", "2i", 0.3659, 0.5354, 0.4073], ["H", "2i", 0.3502, 0.5533, 0.6895], ["H", "2i", 0.4862, 0.7226, 0.0084], ["S", "2i", 0.4217, 0.8593, 0.6655], ["I", "2i", 0.0463, 0.1604, 0.3678], ["I", "2i", 0.1542, 0.6374, 0.9219], ["I", "2i", 0.2813, 0.4596, 0.1946]], "relaxed_in": "r²SCAN+rVV10", "starting_structure": "a measured one from the Crystallography Open Database"}, "values": {"gap_slope_with_pressure_meV_per_GPa": -43.1, "gap_slope_with_log_volume_eV": 0.63, "least_direct_gap_slope_with_log_volume_eV": 0.6, "hydrostatic_bulk_modulus_GPa": 14.6}, "ground_state": {"method": "r²SCAN+rVV10", "program": "dft", "energy_above_hull_meV_per_atom": 220, "band_gap_eV": 0.94, "band_gap_with_spin_orbit_eV": 0.9, "magnetic_order": "none"}, "notes_on_the_results": {"notes": ["With 2% less and more volume (steps of 0.02 in ln V), and the shape and atoms relaxed, the pressure changes by +0.32 and −0.27 GPa, which is a bulk modulus of 14.6 GPa. Each 1% of volume changes a by 0.46%, b by 0.31% and c by 0.27%, and the angles too.", "The r²SCAN+rVV10 gap changes by −13 meV when squeezed and by +12 meV when stretched, so dE/d ln V is 0.63 eV and dE/dP is −43.1 meV per GPa.", "The least direct gap changes by −13 meV when squeezed and by +11 meV when stretched, so its dE/d ln V is 0.60 eV and its dE/dP is −40.9 meV per GPa.", "A slope of under 1 eV in the volume is within the method's error, so even its sign is unsure."]}, "run_times": {"this_property": ["r²SCAN+rVV10 relaxation in a fixed cell, 11 runs (74 atoms, 48 k-points): from 44 s (5 steps) to 6.4 min (9 steps) on 16 vCPUs, summing to 38 min.", "r²SCAN+rVV10 single point with band energies, 3 runs (74 atoms, 32 k-points, bands at 48 k-points): 45 s to 2.0 min each on 16 vCPUs (Intel Xeon), summing to 3.9 min.", "Together these used 11 vCPU-hours."]}}